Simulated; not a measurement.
{"formula": "Ti3MoAl2", "space_group": "P-3m1", "property": "relaxed structure and formation energy", "method": {"name": "r²SCAN", "program": "dft", "known_error": "On alloys and other crystals with few anions or none in our tests, it missed measured formation enthalpies by 0.05 eV per atom and volumes by 1.5% on average. Its competing phases and elements may have used any of our builds. Put on one zero, their energies agreed within 0.13 meV per atom in nine of ten, but about one magnetic run in fifty ended in another state."}, "notes": ["A learned potential took the relaxation's first steps, and DFT finished it. No distortion of lower symmetry was looked for, except any that an order of spins or orbitals brings, so the crystal may be unstable against one.", "The hull is built from a list of measured and predicted phases of these elements, in the same method. Most of those were relaxed by a learned potential and then loosely by DFT, which in a few left the potential's cell as it was.", "In our tests the cohesive energies of 22 transition metals missed by 0.4 eV per atom on average, and a compound carries its elements' errors in proportion.", "The states at the Fermi level are averaged over about 0.1 eV.", "A label such as Ti1 counts that element's sites, in the structure's order.", "The formation energy is relative to ω-Ti (lower in r²SCAN than its usual form), bcc Mo and fcc Al."], "structure": {"cell": {"a": 4.476, "c": 5.51}, "sites": [["Ti", "1a", 0, 0, 0], ["Ti", "2d", "1/3", "2/3", 0.3238], ["Mo", "1b", 0, 0, 0.5], ["Al", "2d", "1/3", "2/3", 0.8061]], "relaxed_in": "r²SCAN", "before_relaxation": {"source": "a calculated one, made by putting other elements into a structure from the Materials Project or the Crystallography Open Database and relaxing it with the learned potential PET-OMat", "space_group": "P-3m1", "cell": {"a": 4.505, "c": 5.503}, "sites": [["Ti", "1a", 0, 0, 0], ["Ti", "2d", "1/3", "2/3", 0.3176], ["Mo", "1b", 0, 0, 0.5], ["Al", "2d", "1/3", "2/3", 0.8045]]}}, "values": {"formation_energy_eV_per_atom": -0.418, "energy_above_hull_meV_per_atom": 0, "cohesive_energy_eV_per_atom": 4.9, "band_gap_eV": 0.0, "states_at_fermi_level_per_eV_per_atom": 0.34, "unenhanced_sommerfeld_coefficient_mJ_per_K2_per_mol_of_atoms": 0.81, "density_g_per_cm3": 5.1, "volume_Å3_per_atom": 15.94, "magnetic_order": "none", "dimensions_of_bonding": 3, "is_polar": false, "nearest_neighbours_Å": {"Ti–Al": 2.66, "Ti–Mo": 2.76}, "neighbours": {"Ti1": "2 Mo at 2.76 Å, 6 Al at 2.80 Å and 6 Ti at 3.14 Å", "Ti2": "5 Al (1 at 2.66, 3 at 2.68 and 1 at 2.85 Å), 3 Mo at 2.76 Å and 6 Ti (3 at 3.14 and 3 at 3.23 Å)", "Mo": "8 Ti at 2.76 Å and 6 Al at 3.09 Å", "Al": "8 Ti at 2.66 to 2.85 Å and 3 Mo at 3.09 Å"}, "shortest_distances_of_other_pairs_Å": {"Al–Al": 3.35}, "lowest_mixture_of_other_formulas": [{"formula": "Ti2MoAl", "space_group": "P4/mmm", "share_of_atoms": 0.667, "formation_energy_eV_per_atom": -0.36, "structure_is_from": "OQMD"}, {"formula": "TiAl", "space_group": "P4/mmm", "share_of_atoms": 0.333, "formation_energy_eV_per_atom": -0.444, "structure_is_from": "the Materials Project"}], "energy_above_that_mixture_meV_per_atom": -30}, "notes_on_the_results": {"notes": ["Another structure of this formula, one from Alexandria in space group Cmmm, lies 13 meV per atom above the crystal.", "The relaxed crystal is itself among the listed phases, one from our own calculations.", "No lower state came from starting with parallel spins."]}, "run_times": {"relaxation_and_ground_state": ["The learned potential PET-MAD, first guess at the structure, which DFT may not use (6 atoms): 13 s on 4 vCPUs (AMD EPYC).", "r²SCAN single point, 5 runs (6 atoms): from 4 s (100 k-points, spin-polarised) to 7 s (972 k-points) on 4 vCPUs, summing to 29 s.", "r²SCAN relaxation (6 atoms, 525 k-points, 5 steps): 7 s on 4 vCPUs (Intel Xeon 6975P-C).", "r²SCAN single point with band energies (6 atoms, 525 k-points, bands at 231 k-points): 8 s on 4 vCPUs (Intel Xeon 6975P-C).", "Together these used 3.8 vCPU-minutes."]}}